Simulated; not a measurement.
{"material": "Fd-3m MgCu₂(100) on Fm-3m LuS(100)", "family": "joints between two conductors", "design": {"substrate": "LuS", "film": "MgCu2", "fit": 1}, "method": "One abrupt interface between two stoichiometric slabs in vacuum, at 0 K, with the film strained to the substrate. Indices are on the axes of each space group's standard setting. Each crystal was relaxed beforehand in r²SCAN+rVV10 in VASP. The learned potential PET-MAD ranked its faces and endings, and with D3 chose the arrangement, and but for magnetic metals and some other magnets set the film's thinning and inner displacements and each slab's far face, which DFT holds as they are. r²SCAN+rVV10 in our DFT code (PAW, 480 eV, dipole correction) relaxed up to 6 Å on each side of the interface, and the same atoms of each slab alone, for up to three pairs of endings. The values are those of the pair with the highest work of separation less the cost of its two cuts, which is the potential's less what the bare slabs gain in DFT.", "check_against_measurements": {"summary": "The works were compared with published values for 30 pairs. The 6 pairs of solid elements, whose values rest on estimated surface energies, were 0.27 J/m² off (root mean square), but the 24 of a metal on a carbide, nitride or boride, mostly measured as liquid drops and then raised by 28% (the median by which the solid metals' calculated surface energies exceed their liquids' measured surface tensions), were 1.3 J/m² too high on average, and their differences hardly beat predicting none (1.15 against 1.26 J/m²). The work functions of 41 faces, nearly all of elements, were 0.31 eV off, and 0.11 eV too low on average. Works between other compounds, and the distance, are unchecked. About a fifth of the library was added after this comparison: most of its magnets, ordered alloys and semimetals, every crystal of over 24 atoms, and those with Pr, Nd or a noble gas.", "properties": {"work of separation": {"bar": "missed, with an error in a change of 1.18 J/m², against a bar of 0.45 and 1.44 for predicting no change", "least_change_taken_as_resolved": "1.45 J/m²"}, "contact potential": {"bar": "missed, with an error in a change of 0.41 eV, against a bar of 0.30 and 0.82 for predicting no change", "least_change_taken_as_resolved": "0.45 eV"}}}, "known_limit": "Where our DFT code holds a lanthanide's 4f shell in the core, it uses pslibrary's PAW files with an added f projector. That projector was set by agreement with VASP, so a repeat in VASP isn't wholly independent.", "warnings": ["The 4f electrons of Lu are held in the core, as for a trivalent atom, by pslibrary's PAW files with an added f projector that was set by agreement with VASP.", "Nothing tests how far the two crystals would react in time, or whether this interface could be grown. Other faces, endings or oxygen contents can give very different values."], "substrate": {"formula": "LuS", "space_group": "Fm-3m", "lattice_lengths_A": [5.339, 5.339, 5.339], "face": "(100)", "cells_in_the_ending": 1, "outer_planes_before_relaxing": "LuS, LuS at 2.7 Å", "on_the_relaxed_bare_face": "each element's outermost atom lies at a depth of 0.0 Å for S and 0.4 Å for Lu", "bare_work_function_eV": 2.43}, "film": {"formula": "MgCu2", "space_group": "Fd-3m", "lattice_lengths_A": [6.94, 6.94, 6.94], "face": "(100)", "cells_in_the_ending": 1, "outer_planes_before_relaxing": "Cu₂, Mg at 0.9 Å, Cu₂ at 1.7 Å, Mg at 2.6 Å", "on_the_relaxed_bare_face": "each element's outermost atom lies at a depth of 0.0 Å for Cu and 0.6 Å for Mg", "note": "The lattice lengths are the unstrained crystal's, and the bare levels the strained film's.", "bare_work_function_eV": 4.34}, "fit": "5 cells of MgCu₂(100) on 8 of LuS(100), with [031] along [001], in 114.0 Å² and 185 atoms; the film is strained by −2.7% and −2.7% in the plane and +2.7% along its normal", "values": {"work_of_separation_J_per_m2": 1.68, "shortest_distance_across_A": 2.46, "contact_potential_eV": 1.91}, "standard_errors": {}, "definitions": {"work_of_separation_J_per_m2": "The energy to part the interface into two relaxed slabs, with the film still strained.", "shortest_distance_across_A": "The shortest distance between an atom of the substrate and one of the film.", "contact_potential_eV": "The film's work function less the substrate's, on the bare faces that join."}, "search": ["the learned potential PET-MAD, with D3's dispersion, relaxed 32 placings of 2 pairs of endings, and has a work of separation of 1.76 J/m² for this one", "LuS ends, before relaxing and in one cell of its face, in LuS, LuS at 2.7 Å", "MgCu₂ ends, before relaxing and in one cell of its face, in Cu₂, Mg at 0.9 Å, Cu₂ at 1.7 Å, Mg at 2.6 Å"], "other_endings": ["in the same DFT with MgCu₂ ending in Mg, Cu₂ at 0.9 Å, Mg at 1.7 Å, Cu₂ at 2.6 Å, which ranks 0.39 J/m² behind: contact potential +1.26 eV and work of separation 1.29 J/m², with a bare work function of 3.70 eV for MgCu₂ and Mg–S nearest across (its joined cell's furthest atom, of Lu, moved 0.66 Å)"], "bonding": "shortest distance across 2.46 Å (Cu–S, the film's atom first); contacts within 1.17 times their covalent radii and 0.7 Å of both atoms' shortest: Cu–S 3.5 per nm² at 2.46–2.50 Å, Cu–Lu 14.9 per nm² at 2.66–3.23 Å, Mg–Lu 3.5 per nm² at 3.15–3.30 Å", "structure": {"cell_A": [[7.551, 7.551, 0.0], [-7.551, 7.551, 0.0], [0.0, 0.0, 38.4]], "symbols": "Lu S Lu S Lu S Lu S Lu S Lu S Lu S Lu S Lu S Lu S Lu S Lu S Lu S Lu S Lu S Lu S Lu S Lu S Lu S Lu S Lu S Lu S Lu S Lu S Lu S Lu S Lu S Lu S Lu S Lu S Lu S Lu S Lu S Lu S Lu S Lu S Lu S Lu S Lu S Lu S Mg Cu Cu Mg Cu Cu Mg Cu Cu Mg Cu Cu Mg Cu Cu Mg Cu Cu Mg Cu Cu Mg Cu Cu Mg Cu Cu Mg Cu Cu Mg Cu Cu Mg Cu Cu Mg Cu Cu Mg Cu Cu Mg Cu Cu Mg Cu Cu Mg Cu Cu Mg Cu Cu Mg Cu Cu Mg Cu Cu Mg Cu Cu Mg Cu Cu Mg Cu Cu Mg Cu Cu Mg Cu Cu Mg Cu Cu Mg Cu Cu Mg Cu Cu Mg Cu Cu Mg Cu Cu Mg Cu Cu Mg Cu Cu Mg Cu Cu Mg Cu Cu Mg Cu Cu", "substrate_atoms": 80, "positions_from_the_learned_potential_A": [[3.78, 11.32, 7.18], [-1.89, 5.66, 6.86], [-1.89, 5.66, 9.68], [-3.78, 3.78, 9.74], [3.78, 11.33, 12.38], [-1.89, 5.66, 12.38], [-1.88, 5.67, 15.02], [-3.78, 3.78, 15.08], [-3.77, 3.79, 17.81], [-1.87, 5.68, 17.68], [-3.77, 7.55, 7.18], [-1.89, 9.44, 6.86], [-1.89, 9.44, 9.68], [-3.78, 7.55, 9.74], [-3.78, 7.55, 12.38], [-1.89, 9.44, 12.38], [-1.88, 9.45, 15.05], [-3.77, 7.57, 15.14], [-3.75, 7.59, 17.98], [-1.87, 9.52, 17.73], [0.0, 15.1, 7.18], [-5.66, 9.44, 6.86], [-5.66, 9.44, 9.68], [-0.0, 0.0, 9.74], [0.0, 0.0, 12.38], [-5.66, 9.44, 12.38], [-5.67, 9.43, 15.04], [-0.01, 15.09, 15.15], [7.51, 7.51, 18.01], [-5.65, 9.44, 17.71], [0.0, 3.77, 7.18], [1.89, 5.66, 6.86], [1.89, 5.66, 9.68], [-0.0, 3.78, 9.74], [-0.0, 3.78, 12.38], [1.89, 5.66, 12.38], [1.88, 5.65, 15.0], [-0.01, 3.76, 15.07], [-0.0, 3.76, 17.8], [1.92, 5.59, 17.64], [0.0, 7.55, 7.18], [1.89, 9.44, 6.86], [1.89, 9.44, 9.68], [-0.0, 7.55, 9.74], [-0.0, 7.55, 12.38], [1.89, 9.44, 12.38], [1.89, 9.45, 15.01], [0.01, 7.56, 15.09], [0.03, 7.52, 17.83], [1.86, 9.5, 17.65], [0.0, 11.32, 7.18], [-5.66, 5.66, 6.86], [-5.66, 5.66, 9.68], [-0.0, 11.33, 9.74], [-0.0, 11.33, 12.38], [1.89, 13.21, 12.38], [-5.66, 5.67, 15.04], [-0.0, 11.34, 15.1], [0.03, 11.26, 18.6], [1.86, 13.21, 17.72], [-3.77, 11.32, 7.18], [-1.89, 13.21, 6.86], [-1.89, 13.21, 9.68], [3.78, 3.78, 9.74], [3.78, 3.78, 12.38], [-1.89, 13.21, 12.38], [-1.9, 13.2, 15.04], [-3.78, 11.31, 15.08], [3.69, 3.85, 18.74], [-1.93, 13.11, 17.71], [3.78, 7.55, 7.18], [-1.89, 1.89, 6.86], [-1.89, 1.89, 9.68], [3.78, 7.55, 9.74], [3.78, 7.55, 12.38], [5.66, 9.44, 12.38], [5.66, 9.42, 15.02], [3.76, 7.54, 15.09], [3.74, 7.56, 17.84], [5.64, 9.41, 17.69], [1.11, 12.76, 31.54], [-2.3, 6.34, 30.74], [-4.54, 7.09, 30.74], [-4.18, 4.45, 29.82], [0.73, 11.62, 28.97], [-6.06, 6.34, 28.98], [-3.42, 6.71, 28.07], [2.24, 12.38, 27.21], [-3.04, 4.07, 27.21], [-5.69, 7.47, 26.32], [-3.8, 5.58, 25.46], [3.0, 10.87, 25.46], [1.12, 12.74, 24.58], [-2.28, 6.35, 23.7], [-4.54, 7.12, 23.72], [-4.2, 4.42, 22.85], [0.79, 11.61, 21.78], [-5.97, 6.31, 22.02], [-3.34, 6.68, 21.09], [2.29, 12.55, 20.04], [-3.07, 4.12, 20.38], [-1.91, 3.7, 31.54], [2.23, 4.83, 30.74], [-0.01, 5.58, 30.74], [0.35, 2.94, 29.82], [-2.29, 2.56, 28.97], [-1.53, 4.83, 28.98], [1.11, 5.2, 28.07], [-0.78, 3.32, 27.21], [1.49, 2.56, 27.21], [-1.15, 5.96, 26.32], [0.73, 4.07, 25.46], [-0.02, 1.81, 25.46], [-1.91, 3.69, 24.59], [2.25, 4.83, 23.64], [0.0, 5.62, 23.68], [0.37, 2.96, 22.84], [-2.32, 2.56, 22.02], [-1.5, 4.82, 22.01], [1.02, 5.17, 20.84], [-0.79, 3.24, 20.33], [1.43, 2.42, 20.04], [-0.4, 8.23, 31.54], [3.74, 9.36, 30.74], [1.5, 10.11, 30.74], [1.86, 7.47, 29.82], [-0.78, 7.09, 28.97], [-0.02, 9.36, 28.98], [2.62, 9.73, 28.07], [0.73, 7.85, 27.21], [3.0, 7.09, 27.21], [0.36, 10.49, 26.32], [2.24, 8.6, 25.46], [1.49, 6.34, 25.46], [-0.38, 8.23, 24.57], [3.73, 9.31, 23.68], [1.49, 10.12, 23.64], [1.87, 7.47, 22.8], [-0.83, 7.13, 21.88], [-0.07, 9.41, 21.9], [2.67, 9.76, 20.81], [0.8, 7.9, 20.33], [2.92, 7.01, 20.3], [4.13, 6.72, 31.54], [-6.83, 7.85, 30.74], [6.03, 8.6, 30.74], [-1.16, 13.51, 29.82], [3.75, 5.58, 28.97], [4.51, 7.85, 28.98], [-0.4, 0.67, 28.07], [5.26, 6.34, 27.21], [-0.02, 13.13, 27.21], [4.89, 8.98, 26.32], [6.77, 7.09, 25.46], [-1.53, 12.38, 25.46], [4.11, 6.7, 24.57], [-6.83, 7.82, 23.73], [6.0, 8.58, 23.7], [-1.16, 13.52, 22.89], [3.81, 5.51, 21.86], [4.54, 7.8, 21.87], [-0.46, 0.71, 21.11], [5.25, 6.26, 20.01], [-0.04, 13.37, 20.4], [-4.93, 9.74, 31.54], [-0.79, 10.87, 30.74], [-3.03, 11.62, 30.74], [-2.67, 8.98, 29.82], [-5.31, 8.6, 28.97], [3.0, 3.32, 28.98], [-1.91, 11.24, 28.07], [-3.8, 9.36, 27.21], [-1.53, 8.6, 27.21], [3.38, 4.45, 26.32], [-2.29, 10.11, 25.46], [-3.04, 7.85, 25.46], [-4.94, 9.75, 24.57], [-0.75, 10.9, 23.69], [-3.06, 11.59, 23.68], [-2.66, 8.97, 22.88], [-5.41, 8.62, 22.0], [2.95, 3.33, 21.79], [-1.88, 11.24, 21.22], [-3.78, 9.14, 20.39], [-1.5, 8.71, 20.01]], "relaxed_positions_A": [[3.78, 11.32, 7.18], [-1.89, 5.66, 6.86], [-1.89, 5.66, 9.68], [-3.78, 3.78, 9.74], [3.78, 11.33, 12.38], [-1.89, 5.66, 12.38], [-1.88, 5.68, 15.05], [-3.77, 3.78, 15.06], [-3.77, 3.79, 17.78], [-1.86, 5.67, 17.7], [-3.77, 7.55, 7.18], [-1.89, 9.44, 6.86], [-1.89, 9.44, 9.68], [-3.78, 7.55, 9.74], [-3.78, 7.55, 12.38], [-1.89, 9.44, 12.38], [-1.88, 9.42, 15.06], [-3.77, 7.55, 15.13], [-3.73, 7.57, 17.93], [-1.87, 9.53, 17.7], [0.0, 15.1, 7.18], [-5.66, 9.44, 6.86], [-5.66, 9.44, 9.68], [-0.0, 0.0, 9.74], [0.0, 0.0, 12.38], [-5.66, 9.44, 12.38], [-5.67, 9.42, 15.06], [-0.01, 15.09, 15.14], [7.5, 7.51, 17.97], [-5.62, 9.44, 17.71], [0.0, 3.77, 7.18], [1.89, 5.66, 6.86], [1.89, 5.66, 9.68], [-0.0, 3.78, 9.74], [0.0, 3.78, 12.38], [1.89, 5.66, 12.38], [1.87, 5.66, 15.03], [-0.01, 3.76, 15.06], [-0.01, 3.73, 17.77], [1.92, 5.57, 17.64], [0.0, 7.55, 7.18], [1.89, 9.44, 6.86], [1.89, 9.44, 9.68], [-0.0, 7.55, 9.74], [0.0, 7.55, 12.38], [1.89, 9.44, 12.38], [1.89, 9.43, 15.03], [0.01, 7.55, 15.08], [0.05, 7.53, 17.81], [1.85, 9.51, 17.64], [0.0, 11.32, 7.18], [-5.66, 5.66, 6.86], [-5.66, 5.66, 9.68], [-0.0, 11.33, 9.74], [0.0, 11.33, 12.38], [1.89, 13.21, 12.38], [-5.66, 5.67, 15.06], [0.0, 11.33, 15.06], [0.03, 11.24, 18.69], [1.84, 13.2, 17.72], [-3.77, 11.32, 7.18], [-1.89, 13.21, 6.86], [-1.89, 13.21, 9.68], [3.78, 3.78, 9.74], [3.78, 3.78, 12.38], [-1.89, 13.21, 12.38], [-1.9, 13.22, 15.06], [-3.78, 11.31, 15.05], [3.7, 3.85, 18.78], [-1.93, 13.09, 17.69], [3.78, 7.55, 7.18], [-1.89, 1.89, 6.86], [-1.89, 1.89, 9.68], [3.78, 7.55, 9.74], [3.78, 7.55, 12.38], [5.66, 9.44, 12.38], [5.65, 9.42, 15.05], [3.76, 7.54, 15.08], [3.73, 7.55, 17.8], [5.62, 9.4, 17.7], [1.11, 12.76, 31.62], [-2.3, 6.35, 30.82], [-4.54, 7.1, 30.82], [-4.18, 4.46, 29.9], [0.73, 11.63, 29.06], [-6.06, 6.35, 29.06], [-3.42, 6.72, 28.16], [2.24, 12.38, 27.29], [-3.04, 4.08, 27.29], [-5.68, 7.48, 26.4], [-3.8, 5.59, 25.54], [3.0, 10.87, 25.54], [1.12, 12.75, 24.62], [-2.28, 6.36, 23.75], [-4.53, 7.12, 23.76], [-4.19, 4.44, 22.88], [0.78, 11.62, 21.81], [-5.98, 6.32, 22.04], [-3.34, 6.68, 21.09], [2.3, 12.51, 20.08], [-3.07, 4.11, 20.39], [-1.91, 3.7, 31.62], [2.23, 4.84, 30.82], [-0.01, 5.59, 30.82], [0.35, 2.94, 29.9], [-2.29, 2.57, 29.06], [-1.53, 4.84, 29.06], [1.11, 5.21, 28.16], [-0.78, 3.32, 27.29], [1.49, 2.57, 27.29], [-1.15, 5.97, 26.4], [0.73, 4.08, 25.54], [-0.02, 1.81, 25.54], [-1.91, 3.7, 24.64], [2.25, 4.83, 23.69], [-0.0, 5.61, 23.74], [0.38, 2.96, 22.87], [-2.31, 2.57, 22.06], [-1.51, 4.82, 22.05], [1.05, 5.19, 20.9], [-0.77, 3.29, 20.36], [1.42, 2.46, 20.07], [-0.4, 8.23, 31.62], [3.74, 9.37, 30.82], [1.5, 10.12, 30.82], [1.86, 7.48, 29.9], [-0.78, 7.1, 29.06], [-0.02, 9.37, 29.06], [2.62, 9.74, 28.16], [0.73, 7.85, 27.29], [3.0, 7.1, 27.29], [0.36, 10.5, 26.4], [2.25, 8.61, 25.54], [1.49, 6.34, 25.54], [-0.38, 8.25, 24.6], [3.73, 9.33, 23.74], [1.49, 10.13, 23.69], [1.87, 7.47, 22.85], [-0.8, 7.13, 21.94], [-0.06, 9.41, 21.92], [2.67, 9.76, 20.88], [0.79, 7.89, 20.33], [2.94, 7.05, 20.31], [4.13, 6.72, 31.62], [-6.83, 7.86, 30.82], [6.03, 8.61, 30.82], [-1.16, 13.52, 29.9], [3.75, 5.59, 29.06], [4.51, 7.86, 29.06], [-0.4, 0.68, 28.16], [5.26, 6.34, 27.29], [-0.02, 13.14, 27.29], [4.89, 8.99, 26.4], [6.78, 7.1, 25.54], [-1.53, 12.38, 25.54], [4.12, 6.7, 24.6], [-6.83, 7.83, 23.77], [6.01, 8.59, 23.75], [-1.15, 13.53, 22.9], [3.8, 5.53, 21.89], [4.53, 7.82, 21.93], [-0.47, 0.72, 21.11], [5.25, 6.28, 20.01], [-0.04, 13.37, 20.4], [-4.93, 9.74, 31.62], [-0.79, 10.88, 30.82], [-3.03, 11.63, 30.82], [-2.67, 8.99, 29.9], [-5.31, 8.61, 29.06], [3.0, 3.32, 29.06], [-1.91, 11.25, 28.16], [-3.8, 9.36, 27.29], [-1.53, 8.61, 27.29], [3.38, 4.46, 26.4], [-2.29, 10.12, 25.54], [-3.04, 7.85, 25.54], [-4.93, 9.75, 24.62], [-0.75, 10.91, 23.74], [-3.06, 11.6, 23.73], [-2.67, 8.98, 22.9], [-5.39, 8.63, 22.02], [2.96, 3.33, 21.81], [-1.89, 11.25, 21.24], [-3.78, 9.15, 20.38], [-1.5, 8.7, 20.02]], "largest_force_eV_per_A": 0.036}, "run_times": ["structure search with the learned potential PET-MAD and D3 (185 atoms): 216 s on 16 vCPUs (AMD EPYC).", "r²SCAN+rVV10 relaxation of a slab in our DFT code, 3 runs (80 to 185 atoms): 247 to 8,711 s each on 16 vCPUs (AMD EPYC, Intel Xeon).", "r²SCAN+rVV10 single point of a slab in our DFT code, 2 runs (185 atoms): 1,767 to 1,781 s each on 60 vCPUs (Intel Xeon).", "r²SCAN+rVV10 single point of a slab in our DFT code (80 atoms): 372 s on 16 vCPUs (AMD EPYC).", "r²SCAN+rVV10 relaxation of a slab in our DFT code, 2 runs (105 atoms): 106 to 180 s each on 16 vCPUs (AMD EPYC, Intel Xeon).", "r²SCAN+rVV10 single point of a slab in our DFT code, 2 runs (105 atoms): 148 to 289 s each on 16 vCPUs (AMD EPYC)."]}